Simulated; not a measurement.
{"material": "amorphous Al₅₈Hf₂₅Si₁₇ oxynitride with 19% N", "family": "amorphous high-κ oxides", "design": {"base": "Al", "second": "Hf", "second_percent": 25, "third": "Si", "third_percent": 17, "fourth": null, "fourth_percent": 0, "nitrogen": 19}, "nominal_atomic_percent": {"Al": 22.64, "Hf": 9.76, "N": 11.58, "O": 49.38, "Si": 6.64}, "method": "One cell of this glass, which learned potentials quenched from the melt and DFT then relaxed. One cell's values scatter about the glass's. Springs kept the hot anions from pairing. So fast a quench leaves more disorder than a real glass has, and the composition may really crystallise or unmix. VASP then calculated the cells in r²SCAN+rVV10 at one k-point, without spin. A cell counts as relaxed if no force is over 0.15 eV/Å. A learned potential proposes how the ions follow a strain or a field, and directions in which it slides are pinned. That can leave one cell's modulus a fifth too high. The moduli are Voigt's averages, an upper bound. Neighbours are counted within 1.32 times the cation's usual distance to its three nearest anions, and their means are over the cations. The mean bond length averages each kind of bond's median. The formation energy is from the elements' crystals and molecules, whose runs had their own cutoff and k-meshes, with no correction. The electrons' responses are plain r²SCAN's. The spectrum is of independent electrons on a finer mesh, with the empty bands raised by HSE06's shift. Tauc's line is fitted where α is 30,000 to 200,000 per cm, and no gap is given where it ends well below the cells' lowest transitions. The index is at 633 nm, from ε∞ in a finite field, with that spectrum's dispersion.", "check_against_measurements": {"summary": "Against measurements on dense films and bulk glasses of oxides and oxynitrides, this method's mean error, and its root-mean-square error in a change, were: density 1% low and 5% (45 cases); Young's modulus 18% low and 21% (29 cases); index 1% high and 3% (34 cases); dielectric constant κ 3% low and 37% (76 cases); Tauc gap 13% low and 23% (31 cases, and 1 with no value). Over amorphous materials of all sorts, they were 1% high and 2% for 50 bond lengths, and 1% high and 13% for 53 coordination numbers. No formation energy or thermal conductivity was compared.", "properties": {"density": {"bar": "met", "least_change_taken_as_resolved": "12%"}, "Young's modulus": {"bar": "missed, with an error in a change of 21% (23% among films), against a bar of 11% and 64% for predicting no change", "least_change_taken_as_resolved": "26%"}, "refractive index": {"bar": "missed, with an error in a change of 4.1% among films, against a bar of 3.5% and 19% for predicting no change", "least_change_taken_as_resolved": "7%"}, "dielectric constant κ": {"bar": "missed, with an error in a change of 37% (45% among films), against a bar of 15% and 90% for predicting no change", "least_change_taken_as_resolved": "57%"}, "Tauc gap": {"bar": "missed, with an error in a change of 23%, against a bar of 9% and 39% for predicting no change", "least_change_taken_as_resolved": "26%"}, "mean bond length": {"bar": "missed, with an error in a change of 2.7% among films, against a bar of 2% and 22% for predicting no change", "least_change_taken_as_resolved": "4%"}, "mean coordination number": {"bar": "missed, with an error in a change of 13% (15% among films), against a bar of 10% and 69% for predicting no change", "least_change_taken_as_resolved": "17%"}}}, "atoms_in_the_cell": {"Al": 23, "Hf": 10, "N": 11, "O": 50, "Si": 6}, "density_g_per_cm3": 4.935, "youngs_modulus_gpa": 151.488, "mean_coordination": 4.692, "mean_bond_length_angstrom": 1.897, "formation_energy_ev_per_atom": -2.918, "static_dielectric_constant": 10.854, "refractive_index": 1.845, "tauc_gap_ev": 4.784, "bulk_modulus_gpa": 129.11, "shear_modulus_gpa": 58.066, "electronic_dielectric_constant": 3.322, "hse06_gap_between_levels_at_gamma_ev": 4.478, "failures": [], "structure_from_the_learned_potential": {"cubic_cell_side_angstrom": 10.588, "positions_angstrom": {"Al": [[7.364, 1.468, 2.312], [5.292, 8.139, 8.742], [4.633, 7.135, 6.291], [8.693, 3.974, 2.405], [9.406, 7.231, 1.864], [3.106, 4.43, 0.203], [9.192, 2.925, 6.345], [3.462, 0.089, 10.027], [4.895, 6.775, 0.752], [5.588, 3.989, 2.157], [0.463, 3.36, 8.53], [7.668, 6.221, 9.488], [7.634, 6.982, 6.939], [6.848, 9.636, 6.636], [3.873, 10.037, 5.395], [0.715, 2.438, 1.324], [7.966, 3.147, 9.352], [10.049, 5.165, 0.183], [9.825, 10.306, 6.846], [6.149, 4.176, 7.122], [9.548, 6.54, 4.332], [2.472, 3.769, 3.082], [1.05, 4.972, 5.602]], "Hf": [[2.311, 6.321, 8.827], [6.669, 9.125, 1.123], [1.216, 8.524, 4.926], [6.729, 6.47, 3.552], [9.873, 8.374, 9.587], [10.185, 10.083, 2.457], [1.209, 1.773, 5.127], [5.333, 1.175, 7.914], [3.274, 3.839, 6.917], [4.42, 1.096, 2.544]], "N": [[6.244, 3.108, 8.698], [8.807, 5.698, 2.893], [0.273, 0.691, 1.012], [4.107, 1.681, 9.416], [9.864, 10.514, 8.817], [6.173, 7.224, 10.1], [6.155, 8.042, 7.112], [3.497, 4.293, 8.978], [3.282, 0.015, 1.287], [3.071, 6.259, 0.428], [4.85, 8.371, 1.616]], "O": [[8.127, 1.614, 10.186], [0.832, 10.396, 4.091], [7.625, 7.909, 2.319], [6.014, 0.565, 1.491], [4.77, 9.806, 9.118], [10.08, 8.096, 3.491], [8.093, 6.66, 5.287], [9.034, 6.754, 0.108], [9.982, 1.338, 6.057], [7.211, 5.458, 7.765], [8.683, 7.368, 8.313], [1.852, 10.391, 9.433], [3.173, 8.422, 5.636], [7.23, 0.338, 8.009], [4.147, 3.083, 2.88], [6.348, 4.318, 3.92], [8.449, 9.573, 6.1], [2.244, 8.123, 2.462], [2.831, 0.837, 5.603], [10.011, 3.678, 1.28], [4.794, 3.78, 0.509], [4.007, 9.984, 3.616], [0.492, 6.291, 1.369], [7.155, 3.173, 1.702], [5.628, 5.721, 1.976], [1.203, 2.417, 3.186], [0.624, 4.896, 9.425], [10.177, 4.07, 5.524], [10.072, 8.724, 1.01], [2.291, 3.799, 4.957], [5.346, 7.168, 4.655], [8.358, 4.642, 10.104], [9.3, 3.107, 8.091], [0.506, 9.17, 6.539], [4.874, 2.695, 6.615], [8.303, 0.027, 2.407], [2.13, 3.506, 1.241], [6.263, 1.651, 3.837], [0.763, 2.244, 9.797], [7.41, 3.152, 6.026], [8.513, 2.702, 3.696], [7.85, 9.52, 10.109], [3.851, 7.309, 8.053], [1.984, 5.513, 6.99], [1.441, 2.846, 7.144], [2.437, 5.534, 2.999], [0.559, 6.537, 5.054], [4.79, 5.256, 6.51], [5.359, 10.504, 6.201], [1.005, 7.691, 9.147]], "Si": [[7.048, 2.949, 4.436], [8.252, 0.282, 9.325], [2.04, 6.551, 1.814], [3.519, 9.168, 2.173], [4.763, 3.212, 9.548], [0.565, 0.618, 9.915]]}}, "structure_relaxed_by_dft": {"cubic_cell_side_angstrom": 10.588, "positions_angstrom": {"Al": [[7.353, 1.466, 2.306], [5.301, 8.143, 8.744], [4.643, 7.129, 6.297], [8.682, 3.964, 2.394], [9.406, 7.232, 1.863], [3.093, 4.441, 0.195], [9.203, 2.916, 6.355], [3.472, 0.097, 10.035], [4.91, 6.785, 0.759], [5.584, 3.995, 2.153], [0.472, 3.358, 8.542], [7.67, 6.227, 9.488], [7.64, 6.972, 6.939], [6.841, 9.636, 6.631], [3.861, 10.041, 5.401], [0.713, 2.44, 1.304], [7.968, 3.157, 9.352], [10.054, 5.173, 0.189], [9.826, 10.296, 6.837], [6.152, 4.171, 7.118], [9.543, 6.535, 4.326], [2.462, 3.771, 3.08], [1.055, 4.969, 5.598]], "Hf": [[2.32, 6.319, 8.816], [6.692, 9.156, 1.143], [1.214, 8.512, 4.915], [6.723, 6.483, 3.548], [9.874, 8.371, 9.597], [10.168, 10.079, 2.457], [1.197, 1.777, 5.122], [5.336, 1.165, 7.92], [3.282, 3.825, 6.902], [4.404, 1.11, 2.565]], "N": [[6.246, 3.115, 8.702], [8.805, 5.692, 2.885], [0.258, 0.682, 1.013], [4.116, 1.689, 9.421], [9.867, 10.52, 8.811], [6.18, 7.227, 10.101], [6.162, 8.037, 7.112], [3.49, 4.297, 8.972], [3.277, 0.018, 1.297], [3.074, 6.274, 0.436], [4.871, 8.377, 1.632]], "O": [[8.128, 1.621, 10.184], [0.816, 10.397, 4.093], [7.635, 7.907, 2.325], [5.99, 0.58, 1.489], [4.776, 9.81, 9.118], [10.083, 8.088, 3.485], [8.09, 6.653, 5.283], [9.035, 6.765, 0.106], [9.983, 1.329, 6.067], [7.219, 5.45, 7.766], [8.689, 7.371, 8.311], [1.861, 10.403, 9.428], [3.16, 8.427, 5.637], [7.231, 0.337, 8.015], [4.145, 3.102, 2.883], [6.359, 4.318, 3.92], [8.439, 9.587, 6.085], [2.25, 8.123, 2.479], [2.843, 0.866, 5.597], [10.009, 3.679, 1.28], [4.788, 3.797, 0.507], [4.004, 9.991, 3.624], [0.487, 6.296, 1.366], [7.139, 3.173, 1.693], [5.627, 5.724, 1.982], [1.204, 2.412, 3.18], [0.64, 4.893, 9.437], [10.204, 4.021, 5.497], [10.083, 8.722, 1.015], [2.294, 3.79, 4.956], [5.336, 7.169, 4.659], [8.365, 4.651, 10.108], [9.309, 3.116, 8.097], [0.509, 9.164, 6.537], [4.9, 2.696, 6.611], [8.255, 10.578, 2.357], [2.125, 3.516, 1.242], [6.239, 1.647, 3.835], [0.754, 2.245, 9.82], [7.43, 3.146, 6.02], [8.497, 2.659, 3.664], [7.862, 9.519, 10.113], [3.859, 7.309, 8.052], [1.995, 5.505, 6.982], [1.444, 2.84, 7.157], [2.408, 5.534, 3.01], [0.543, 6.535, 5.07], [4.795, 5.253, 6.513], [5.35, 10.501, 6.206], [1.011, 7.683, 9.172]], "Si": [[7.044, 2.94, 4.435], [8.259, 0.284, 9.326], [2.037, 6.557, 1.814], [3.53, 9.171, 2.174], [4.763, 3.224, 9.546], [0.566, 0.613, 9.92]]}}, "run_times": ["melt and quench on the learned potential PET-MAD-S 1.6 (with VASP's single points, to correct its pressure), 6 runs (97 to 105 atoms): 5,877 to 6,960 s each on 4 vCPUs (AMD EPYC).", "r²SCAN+rVV10 relaxation in VASP, 6 runs (97 to 105 atoms): 225 to 356 s each on 16 vCPUs (AMD EPYC, Intel Xeon).", "r²SCAN response to a field in VASP, 4 runs (100 to 105 atoms): 998 to 1,543 s each on 16 vCPUs (AMD EPYC).", "r²SCAN+rVV10 force constants in VASP, 4 runs (100 to 105 atoms): 427 to 816 s each on 16 vCPUs (AMD EPYC, Intel Xeon).", "r²SCAN+rVV10 elastic constants in VASP, 6 runs (97 to 105 atoms): 566 to 917 s each on 16 vCPUs (AMD EPYC, Intel Xeon).", "HSE06 levels in VASP, 4 runs (100 to 105 atoms): 124 to 165 s each on 16 vCPUs (AMD EPYC, Intel Xeon).", "r²SCAN optical spectrum in VASP, 4 runs (100 to 105 atoms): 384 to 647 s each on 16 vCPUs (AMD EPYC, Intel Xeon)."]}